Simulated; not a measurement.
{"formula": "Rb2NaSnOF5", "space_group": "I4mm", "property": "refractive index and optical absorption", "method": {"name": "r²SCAN by independent particles, moved to HSE06's gap, without excitons, local fields, phonons or spin–orbit coupling", "program": "dft", "known_error": "In our tests on 54 crystals with direct gaps over 1.2 eV, it missed the refractive index measured below the gap by 3% on average, while Abbe numbers were about a quarter too high, and absorption near the edge was often only half the measured."}, "notes": ["The remaining notes are on the crystal's structure and ground state.", "The gap of a halide in r²SCAN is typically 25 to 35% too narrow, by our tests."], "structure": {"cell": {"a": 6.066, "c": 8.864}, "sites": [["Rb", "4b", 0, 0.5, 0], ["Na", "2a", 0, 0, 0.227], ["Sn", "2a", 0, 0, 0.7635], ["O", "2a", 0, 0, 0.9771], ["F", "2a", 0, 0, 0.535], ["F", "8c", 0.2364, 0.2364, 0.7383]], "relaxed_in": "r²SCAN", "starting_structure": "a calculated one from the Open Quantum Materials Database"}, "values": {"refractive_index_at_long_wavelengths": 1.5, "electronic_permittivity": 2.25, "refractive_index_at_589_nm": 1.51, "refractive_index_at_589_nm_by_polarisation": {"across c": 1.5, "along c": 1.54}, "birefringence_at_long_wavelengths": 0.035, "birefringence_at_589_nm": 0.038, "abbe_number": 62, "onset_of_direct_absorption_at_1_per_μm_eV": 4.74, "onset_above_band_gap_eV": 0.11, "onset_of_direct_absorption_at_10_per_μm_eV": 7.33, "direct_absorption_at_589_nm_per_μm": 0, "efficiency_of_an_ideal_solar_cell_0.5_μm_thick_by_direct_absorption_percent": 0.0}, "ground_state": {"method": "r²SCAN", "program": "dft", "energy_above_hull_meV_per_atom": 53, "magnetic_order": "none"}, "notes_on_the_results": {"notes": ["Every transition is moved up by 1.11 eV, which makes the least direct gap 4.62 eV, as in HSE06. That is also its band gap.", "The transition across r²SCAN's least direct gap, at Γ, is weak: its Kane energy 2|p|²/m is 0.57 eV, as a mean over polarisations (0.85 across c and 0.00 along c). That is summed over the 2 transitions within about 0.03 eV of the lowest. The first transition at that point whose mean Kane energy is 1 eV or more lies 1.36 eV higher.", "Some polarisation reaches 1 per μm at 4.67 eV, and at 5.88 eV all of them do, a spread of 1.20 eV. By axis, it is first reached at 4.67 eV across c and 5.88 eV along c.", "Up to 12 eV, the mean ε₂, smoothed by 0.1 eV, has peaks of 0.34 at 6.2 eV, 0.85 at 7.6 eV, 1.8 at 9.7 eV and 2.0 at 11.5 eV.", "The onsets share the error of HSE06's gap. In our tests on crystals other than halides to which it gave 4 to 6 eV, HSE06 missed 14 measured band gaps by 0.4 eV on average, nearly always too narrow, and 28 edges of absorption by as much, either way."]}, "run_times": {"this_property": ["HSE06 single point with band energies (10 atoms, 3×3×3 k-mesh, bands at 4 k-points): 16 s on 16 vCPUs (Intel Xeon).", "r²SCAN single point with independent-particle optics (10 atoms, 5×5×5 k-mesh, 75 bands, k·p interpolation between the k-points): 40 s on 4 vCPUs (Intel Xeon).", "r²SCAN single point with independent-particle optics (10 atoms, 5×5×5 k-mesh, 1 k-point for the optics, 20 empty bands): 18 s on 4 vCPUs (Intel Xeon).", "Together these used 8.1 vCPU-minutes."]}}